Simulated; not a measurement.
{"formula": "IrPtZnGa", "space_group": "Pmmm", "property": "relaxed structure and formation energy", "method": {"name": "r²SCAN", "program": "our DFT code", "known_error": "On alloys and other crystals with few anions or none in our tests, it missed measured formation enthalpies by 0.05 eV per atom and volumes by 1.5% on average. Its competing phases and elements may have used any of our builds. Put on one zero, their energies agreed within 0.13 meV per atom in nine of ten, but about one magnetic run in fifty ended in another state."}, "notes": ["The values with spin–orbit coupling rest on a further run, with no atom moved. All the others leave it out. In our tests on six compounds, our DFT code and VASP differed by 0.01 eV per atom on average in the coupling's effect on the formation energy.", "The hull is built from a list of measured and predicted phases of these elements, in the same method. Most of those were relaxed by a learned potential and then loosely by DFT, which in a few left the potential's cell as it was.", "In our tests the cohesive energies of 22 transition metals missed by 0.4 eV per atom on average, and a compound carries its elements' errors in proportion.", "The states at the Fermi level are averaged over about 0.1 eV.", "The formation energy is relative to fcc Ir, fcc Pt, hcp Zn and α-Ga.", "Our list of phases has no other structure of this formula, so none was compared."], "values": {"formation_energy_eV_per_atom": -0.501, "energy_above_hull_meV_per_atom": 48, "cohesive_energy_eV_per_atom": 4.78, "band_gap_eV": 0.0, "states_at_fermi_level_per_eV_per_atom": 0.27, "unenhanced_sommerfeld_coefficient_mJ_per_K2_per_mol_of_atoms": 0.63, "density_g_per_cm3": 15.47, "volume_Å3_per_atom": 14.02, "magnetic_order": "none", "formation_energy_with_spin_orbit_eV_per_atom": -0.474, "band_gap_with_spin_orbit_eV": 0.0, "states_at_fermi_level_with_spin_orbit_per_eV_per_atom": 0.26, "dimensions_of_bonding": 3, "is_polar": false, "nearest_neighbours_Å": {"Ir–Ga": 2.63, "Pt–Zn": 2.63}, "neighbours": {"Ir": "4 Ga at 2.63 Å, 4 Zn at 2.66 Å and 4 Pt at 2.89 Å [cuboctahedron]", "Pt": "4 Zn at 2.63 Å, 4 Ga at 2.66 Å and 4 Ir at 2.89 Å [cuboctahedron]", "Zn": "4 Pt at 2.63 Å, 4 Ir at 2.66 Å and 4 Ga at 2.89 Å [cuboctahedron]", "Ga": "4 Ir at 2.63 Å, 4 Pt at 2.66 Å and 4 Zn at 2.89 Å [cuboctahedron]"}, "shortest_distances_of_other_pairs_Å": {"Ir–Ir": 3.35, "Pt–Pt": 3.35, "Zn–Zn": 3.35, "Ga–Ga": 3.35}, "lowest_mixture_of_other_formulas": [{"formula": "Ir4ZnGa3", "space_group": "P4/mmm", "share_of_atoms": 0.5, "formation_energy_eV_per_atom": -0.448, "structure_is_from": "Alexandria"}, {"formula": "PtZn", "space_group": "P4/mmm", "share_of_atoms": 0.375, "formation_energy_eV_per_atom": -0.632, "structure_is_from": "the Materials Project"}, {"formula": "PtGa", "space_group": "P6_3/mmc", "share_of_atoms": 0.125, "formation_energy_eV_per_atom": -0.708, "structure_is_from": "Alexandria"}], "energy_above_that_mixture_meV_per_atom": 48}, "structure": {"cell": {"a": 3.353, "b": 4.06, "c": 4.119}, "sites": [["Ir", "1a", 0, 0, 0], ["Pt", "1g", 0, 0.5, 0.5], ["Zn", "1d", 0.5, 0, 0.5], ["Ga", "1f", 0.5, 0.5, 0]], "relaxed_in": "r²SCAN", "before_relaxation": {"source": "a calculated one from the Alexandria database", "space_group": "Pmmm", "cell": {"a": 3.42, "b": 4.082, "c": 4.148}, "sites": [["Ir", "1a", 0, 0, 0], ["Pt", "1g", 0, 0.5, 0.5], ["Zn", "1d", 0.5, 0, 0.5], ["Ga", "1f", 0.5, 0.5, 0]]}}, "notes_on_the_results": {"notes": ["DFT reaches this structure both by itself and after a learned potential has taken the relaxation's first steps. No distortion of lower symmetry was looked for, except any that an order of spins or orbitals brings, so the crystal may be unstable against one.", "No lower state came from starting with parallel spins. The first, coarse run had moments, which died in the relaxation.", "Its electrons could fill whole bands, but these overlap the next by at least 1.95 eV."]}, "run_times": {"relaxation_and_ground_state": ["The learned potential PET-MAD, first guess at the structure, which DFT may not use (4 atoms): 12 s on 4 vCPUs (Intel Xeon).", "Our DFT code, r²SCAN single point, 5 runs (4 atoms): from 6 s (588 k-points, light settings) to 11 s (588 k-points, spin-polarised, light settings) on 4 vCPUs (AMD EPYC), summing to 41 s.", "Our DFT code, r²SCAN relaxation, 3 runs (4 atoms): from 10 s (686 k-points, spin-polarised, 7 steps) to 21 s (3,696 k-points, 6 steps) on 16 vCPUs (AMD EPYC), summing to 43 s.", "Our DFT code, r²SCAN relaxation (4 atoms, 240 k-points, 4 steps): 9 s on 4 vCPUs (AMD EPYC).", "Our DFT code, r²SCAN single point with band energies (4 atoms, 784 k-points, bands at 608 k-points): 14 s on 4 vCPUs (AMD EPYC).", "Our DFT code, r²SCAN single point with density of states (4 atoms, 2,662 k-points): 20 s on 4 vCPUs (AMD EPYC).", "Our DFT code, r²SCAN+SOC single point with density of states (4 atoms, 2,662 k-points): 24 s on 16 vCPUs (AMD EPYC).", "Together these used 24 vCPU-minutes."]}}